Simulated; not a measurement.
{"formula": "TiFeGe", "space_group": "P-62m", "property": "magnetic ground state among collinear orders", "method": {"name": "r²SCAN", "program": "dft", "known_error": "On metals of V to Ni other than oxides and halides in our tests, it told rightly whether a magnet has a net moment or is an antiferromagnet in 82 of 96, made strong magnets' net moments 14% too large on average, and gave moments to 13 of 22 that have no magnetic order. Its competing phases and elements may have used any of our builds. Put on one zero, their energies agreed within 0.13 meV per atom in nine of ten, but about one magnetic run in fifty ended in another state."}, "notes": ["The moments are spins alone, and a site's is that within a sphere whose radius is about 0.4 of its atom's shortest bond.", "r²SCAN puts the magnetic metals Cr, Fe and Co too low in energy beside many of their compounds, so one that has been made can seem unstable, most of all where that element is among its competing phases.", "Plain r²SCAN's moments in the antiferromagnetic metals that we tested were about right where the measured ones are large, but 1 to 2 μB too high where those are about 2 μB or less. Plain r²SCAN also gives moments, small or large, to many metals that have no magnetic order."], "caution": "Some of these results are doubtful; see the notes after them.", "structure": {"cell": {"a": 6.541, "c": 3.421}, "sites": [["Ti", "3f", 0.4077, 0, 0], ["Fe", "3g", 0.7438, 0, 0.5], ["Ge", "1a", 0, 0, 0], ["Ge", "2d", "1/3", "2/3", 0.5]], "relaxed_in": "r²SCAN", "starting_structure": "a calculated one from the Alexandria database"}, "values": {"magnetic_order": "antiferromagnetic", "kind_of_order_is_decided_in_this_method": true, "net_moment_μB_per_formula_unit": 0.0, "site_moments_μB": {"Ti": [0.08, -0.08, 0.03, -0.03], "Fe": [2.29, -2.29, 2.17, -2.17]}, "list_of_orders": [{"order": "the ground state's order (spins opposed in 2/3 of the Fe–Fe pairs at 2.97 Å, none at 3.42 Å, 2/3 at 4.27 Å and 2/3 at 6.58 Å)", "energy_meV_per_magnetic_atom": -82}, {"order": "spins opposed in 2/3 of the Fe–Fe pairs at 2.97 Å, none at 3.42 Å, 2/3 at 4.27 Å and none at 6.58 Å", "energy_meV_per_magnetic_atom": -76}, {"order": "spins opposed in none of the Fe–Fe pairs at 2.97 Å, none at 3.42 Å, 2/3 at 4.27 Å and 2/3 at 6.58 Å", "energy_meV_per_magnetic_atom": -68}, {"order": "spins opposed in 2/3 of the Fe–Fe pairs at 2.97 Å, none at 3.42 Å, 1/3 at 4.27 Å and 2/3 at 6.58 Å", "energy_meV_per_magnetic_atom": -55}, {"order": "parallel spins", "energy_meV_per_magnetic_atom": 0}]}, "ground_state": {"method": "r²SCAN", "program": "dft", "energy_above_hull_meV_per_atom": 17}, "notes_on_the_results": {"notes": ["By their coarse meshes of k-points, the list's energies can be several meV off.", "The crystal lies 17 meV per atom above another structure of this formula, one from our own calculations in space group Pnma.", "Spins are opposed in 2/3 of the Fe–Fe pairs at 2.90 Å and in none at 3.42 Å. The spins form alternating (100) layers, 1.4 to 2.8 Å apart.", "This is the lowest state found from 16 collinear starts. The list's distances and energies, per Fe, are from rougher runs with fewer k-points, on the structure relaxed from parallel spins. With the two compared states relaxed and with the full k-points, this state lies 92 meV per Fe below parallel spins. The list leaves out further states, from −54 up.", "By our own fit to the orders' energies, the couplings compete. So a non-collinear order, which this search leaves out, may be lower.", "In its magnetic order, a distortion strains the crystal by up to 0.5% and shifts atoms by up to 0.01 Å, which is averaged out in the structure that is given."]}}